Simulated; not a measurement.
{"formula": "KAuF6", "space_group": "R-3m", "property": "Seebeck coefficient against doping and temperature", "of": {"carriers": "electrons"}, "method": {"name": "Boltzmann equation at a constant relaxation time, on r²SCAN's bands with spin–orbit coupling", "program": "The DFT code and BoltzTraP2 26.3.1", "known_error": "In our only tests with gaps over 1 eV in r²SCAN, on three oxides and TiCoSb, whose gaps reach 2.2 eV, it fell short of all 14 measured coefficients, typically by a third."}, "notes": ["BoltzTraP2 interpolated the bands from 137 k-points that symmetry leaves distinct, and misses further points near the edges by about 1 meV.", "Each mass is that of one parabolic band with as many electrons and the same conductivity or Seebeck coefficient.", "The values without an axis are for grains of all orientations side by side.", "While one sign of carrier conducts, the coefficient depends on how the relaxation time changes with energy, and not on its length. The second set of values has scattering in proportion to the density of states, which in doped crystals missed measurements by more, nearly always falling short, and sometimes had the wrong sign.", "Doping only moves the Fermi level in the static crystal's bands, which is crude at 10²¹ per cm³. Phonon drag and polarons are left out, and whether the crystal can be so doped or so heated isn't calculated.", "The remaining notes are on the crystal's structure and ground state.", "A real form can lie above another if it is made at high pressure or temperature. DFT can also misrank two forms, as r²SCAN puts rutile above anatase, and hcp Co above bcc.", "In our tests on compounds of Rh, Ir, Pd, Pt or Au with oxygen or a halogen, the gap in r²SCAN was typically 30 to 50% narrower than HSE06's, which may itself be too wide."], "caution": "Some of these results are doubtful; see the notes after them.", "values": {"net_doping_per_cm3": [1e+18, 1e+19, 1e+20, 1e+21], "seebeck_coefficient_microvolt_per_K": {"300 K": [-812, -613, -416, -221], "600 K": [-859, -661, -462, -263], "900 K": [-875, -677, -478, -278]}, "seebeck_coefficient_with_scattering_by_density_of_states_microvolt_per_K": {"300 K": [-759, -561, -366, -191], "600 K": [-848, -649, -451, -256], "900 K": [-870, -672, -473, -274]}, "seebeck_coefficient_by_axis_microvolt_per_K": {"a": {"300 K": [-818, -620, -422, -227], "600 K": [-863, -664, -466, -266], "900 K": [-877, -678, -480, -279]}, "c": {"300 K": [-807, -608, -410, -216], "600 K": [-857, -658, -460, -261], "900 K": [-874, -676, -477, -277]}}, "conductivity_over_relaxation_time_1e18_per_ohm_m_s": {"300 K": [0.0066, 0.066, 0.66, 6.5], "600 K": [0.0056, 0.056, 0.56, 5.5], "900 K": [0.0047, 0.047, 0.47, 4.6]}, "conductivity_over_relaxation_time_by_axis_1e18_per_ohm_m_s": {"a": {"300 K": [0.0043, 0.043, 0.43, 4.3], "600 K": [0.0038, 0.038, 0.38, 3.8], "900 K": [0.0032, 0.032, 0.32, 3.2]}, "c": {"300 K": [0.011, 0.11, 1.1, 11], "600 K": [0.0092, 0.092, 0.92, 9.0], "900 K": [0.0077, 0.077, 0.76, 7.5]}}, "fermi_level_above_the_conduction_band_bottom_eV": {"300 K": [-0.17, -0.11, -0.05, 0.01], "600 K": [-0.41, -0.29, -0.17, -0.04], "900 K": [-0.65, -0.47, -0.29, -0.11]}, "conductivity_mass_in_electron_masses": {"300 K": [4.3, 4.3, 4.3, 4.4], "600 K": [5.0, 5.0, 5.0, 5.1], "900 K": [6.0, 6.0, 6.0, 6.1]}, "seebeck_mass_in_electron_masses": {"300 K": [12, 12, 12, 11], "600 K": [8.5, 8.5, 8.5, 8.1], "900 K": [6.4, 6.4, 6.4, 6.1]}, "highest_power_factor_over_relaxation_time_1e10_W_per_m_K2_s": {"300 K": 32, "600 K": 38, "900 K": 36}, "doping_at_that_power_factor_per_cm3": {"300 K": 1e+21, "600 K": 1e+21, "900 K": 1e+21}, "seebeck_coefficient_at_that_power_factor_microvolt_per_K": {"300 K": -221, "600 K": -263, "900 K": -278}, "gap_of_these_bands_eV": 2.69}, "structure": {"cell": {"a": 7.596, "c": 7.254}, "sites": [["K", "3a", 0, 0, 0], ["Au", "3b", 0, 0, 0.5], ["F", "18h", 0.1157, 0.8843, 0.659]], "relaxed_in": "r²SCAN", "starting_structure": "a measured one from the Crystallography Open Database"}, "ground_state": {"method": "r²SCAN", "program": "dft", "energy_above_hull_meV_per_atom": 6, "magnetic_order": "none"}, "notes_on_the_results": {"notes": ["The bands have a gap of 2.69 eV, against a gap of 2.71 eV without spin–orbit coupling.", "Within 0.3 eV of their bottom, the conduction bands have minima at the zone-boundary point k = (0, 1, 0.5) (one valley), at the zone-boundary point k = (0, 1, 0.5) (one valley, 0.02 eV higher), at Γ (one valley, 0.05 eV higher) and at Γ (one valley, 0.13 eV higher). Here k is in the reciprocal axes of the conventional cell. Valleys with a barrier of under 15 meV between them count as one.", "The highest power factor is sought among the dopings of 10¹⁷ to 10²¹ per cm³ that give the coefficient the carriers' own sign, and leave the Fermi level within 0.5 eV of the gap. At 300, 600 and 900 K it is still rising at one of those limits.", "The remaining notes are on the crystal's structure and ground state.", "The crystal lies 6 meV per atom above another structure of this formula, one from our own calculations in space group R-3."]}, "run_times": {"this_property": ["r²SCAN+SOC single point with band energies, 2 runs (8 atoms, 100 k-points): 6 s (bands at 40 k-points) and 11 s (bands at 125 k-points) on 16 vCPUs (AMD EPYC).", "BoltzTraP2, band interpolation and Boltzmann transport (8 atoms, 8 bands, 137 irreducible k-points): 5 s on 4 vCPUs (AMD EPYC).", "BoltzTraP2, band interpolation and search for valleys (8 atoms, 8 bands, 137 irreducible k-points): 2 s on 4 vCPUs (AMD EPYC).", "Together these used 5.0 vCPU-minutes."]}}